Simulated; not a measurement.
{"formula": "WCo3", "space_group": "Pmmn", "property": "magnetic ground state among collinear orders", "method": {"name": "r²SCAN", "program": "dft", "known_error": "On metals of V to Ni other than oxides and halides in our tests, it told rightly whether a magnet has a net moment or is an antiferromagnet in 82 of 96, made strong magnets' net moments 14% too large on average, and gave moments to 13 of 22 that have no magnetic order. Its competing phases and elements may have used one too. Put on one zero, their energies agreed within 0.13 meV per atom in nine of ten, but about one magnetic run in fifty ended in another state."}, "notes": ["The moments are spins alone, and a site's is that within a sphere whose radius is about 0.4 of its atom's shortest bond.", "A label such as Co1 counts that element's sites, in the structure's order.", "The values with spin–orbit coupling rest on a further run, with no atom moved and the spins started along c. All the others leave it out.", "r²SCAN puts the magnetic metals Cr, Fe and Co too low in energy beside many of their compounds, so one that has been made can seem unstable, most of all where that element is among its competing phases.", "r²SCAN can give a metal moments that are too large, or that the real one lacks, and can choose the wrong order."], "caution": "Some of these results are doubtful; see the notes after them.", "structure": {"origin_choice": 2, "cell": {"a": 4.128, "b": 5.124, "c": 4.39}, "sites": [["W", "2a", 0.25, 0.25, 0.1619], ["Co", "2b", 0.25, 0.75, 0.1828], ["Co", "4e", 0.25, -0.0024, 0.6645]], "relaxed_in": "r²SCAN", "starting_structure": "a calculated one from the Alexandria database"}, "values": {"magnetic_order": "antiferromagnetic", "kind_of_order_is_decided_in_this_method": true, "net_moment_μB_per_formula_unit": 0.0, "site_moments_μB": {"W": [0.11, -0.11], "Co1": [1.5, -1.5], "Co2": [1.12, -1.12]}, "with_spin_orbit": {"sizes_of_spin_moments_μB": {"Co": {"from": 1.12, "to": 1.49}}}, "without_it_on_the_same_k_points": {"sizes_of_spin_moments_μB": {"Co": {"from": 1.12, "to": 1.5}}}, "list_of_orders": [{"order": "the ground state's order (spins opposed in none of the Co1–Co2 pairs at 2.49 Å and all at 2.61 Å)", "energy_meV_per_magnetic_atom": -2.5}, {"order": "parallel spins (0.5 to 1.3 μB on Co)", "energy_meV_per_magnetic_atom": 0}, {"order": "spins opposed in 1/6 of the Co1–Co2 pairs at 2.49 Å and half at 2.61 Å", "energy_meV_per_magnetic_atom": 0.6}, {"order": "spins opposed in half of the Co1–Co2 pairs at 2.49 Å and half at 2.61 Å", "energy_meV_per_magnetic_atom": 16.3}]}, "ground_state": {"method": "r²SCAN", "program": "dft", "energy_above_hull_meV_per_atom": 105}, "notes_on_the_results": {"notes": ["By their coarse meshes of k-points, the list's energies can be several meV off.", "Another structure of this formula, a measured one (COD 1524836) in space group P6_3/mmc, lies 17 meV per atom below the crystal.", "Spins are parallel out to 2.59 Å, and opposed in all of the Co1–Co2 pairs at 2.61 Å and in 1/3 of the Co2–Co2 pairs at 3.59 Å.", "This is the lowest state found from 28 collinear starts. The list's distances and energies, per Co, are from rougher runs with fewer k-points, on the structure relaxed from parallel spins. With the two compared states relaxed and with the full k-points, this state lies 9.1 meV per Co below parallel spins. The list leaves out further states, from +21 up."]}}